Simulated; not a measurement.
{"formula": "Sr2BiPuO6", "space_group": "C2/m", "property": "orbital make-up of the electronic states", "method": {"name": "r²SCAN+U (U = 1 eV on Pu), with Löwdin's projections of the states", "program": "dft", "known_error": "We haven't tested it with a U on an f shell, and without a U another choice of orbitals often changes a share by 10 to 60% of itself, and typically moves a centre by 0.1 eV, or by 0.3 for an early metal's d and 0.7 for a metal's p."}, "notes": ["The DFT code projects the states on free atoms' orbitals, made orthogonal by Löwdin's method, and our own script averages over energy, so counts and shares are approximate.", "A shell's centre is the mean energy of the middle 80% of its filled states, over all its element's atoms, and its marks are the means around their 10% and 90% points. Its count includes its share of the bonds, so a formally empty shell has one too.", "What a shell has below the lowest energy that is counted, as in the 2s bands of N, O and F, is left out, so its count can be short.", "Energies are from the valence-band top, and states are counted down to −12 eV, or −17 for Bi 6s. A shell may have gaps between its marks, so its centre is a mean and needn't be a level. Weight in a distant band can pull a mark far out, and the centre too.", "The U lowers the filled states of the shell that it acts on and raises the empty ones, so these figures depend on its size.", "In reality the 5f states of Pu are much changed by spin–orbit coupling and by correlation, which are left out, so their figures are only a rough guide.", "The shares of the highest filled and the lowest empty state are means over any states that are degenerate with them. Those within 0.3 eV can differ, since a flatter band nearby can outweigh that state.", "The rest of the states lies in shells that aren't named, such as most elements' outer s, or in no orbital, as between the atoms. Most metals' empty p shells aren't projected on, so their neighbours' counts and shares take in part of that weight.", "The empty d shell of Sr is projected on for the shares, and not for the counts.", "The d shells of Sr and Pu are wide enough to take in part of the neighbours' states, so their weight in the filled states can be too high.", "These states are calculated without spin–orbit coupling, which would split Bi 6p.", "The remaining notes are on the crystal's structure and ground state.", "With spin–orbit coupling a gap in r²SCAN+U is usually too narrow, so it needn't be nearer the real one than the gap without.", "r²SCAN+U can choose the wrong magnetic order, or give one to a crystal that really has none."], "caution": "The crystal's structure or ground state is in some doubt; see the notes after the results.", "structure": {"cell": {"a": 10.479, "b": 6.093, "c": 6.098, "beta": 125.03}, "sites": [["Sr", "4i", 0.2489, 0, 0.7254], ["Bi", "2a", 0, 0, 0], ["Pu", "2d", 0, 0.5, 0.5], ["O", "4i", 0.2641, 0, 0.1487], ["O", "8j", 0.0672, 0.2578, 0.3294]], "relaxed_in": "r²SCAN+U (U = 1 eV on Pu)", "starting_structure": "a calculated one, made by putting other elements into a structure from the Materials Project or the Crystallography Open Database and relaxing it with the learned potential PET-OMat"}, "values": {"filled_shells": {"Bi 6s": {"electrons_per_atom": 1.8, "centre_eV": -8.29, "lower_mark_eV": -10.8, "upper_mark_eV": -0.3}, "Bi 6p": {"electrons_per_atom": 1.3, "centre_eV": -4.17, "lower_mark_eV": -4.8, "upper_mark_eV": -2.5}, "Pu 6d": {"electrons_per_atom": 1.6, "centre_eV": -3.53, "lower_mark_eV": -4.5, "upper_mark_eV": -2.4}, "Pu 5f": {"electrons_per_atom": 4.7, "centre_eV": -1.84, "lower_mark_eV": -3.3, "upper_mark_eV": -0.5}, "O 2p": {"electrons_per_atom": 4.9, "centre_eV": -2.58, "lower_mark_eV": -4.3, "upper_mark_eV": -1.2}}, "shares_within_0.3_eV_of_the_valence_band_top_percent": {"O 2p": 54, "Pu 5f": 22, "Bi 6s": 15, "Sr 4d": 2, "Pu 6d": 1, "the rest": 6}, "shares_within_0.3_eV_of_the_conduction_band_bottom_percent": {"Pu 5f": 90, "O 2p": 6, "Bi 6p": 2, "Sr 4d": 1, "the rest": 2}, "shares_of_the_highest_filled_state_percent": {"O 2p": 46, "Pu 5f": 31, "Bi 6s": 15, "Sr 4d": 3, "the rest": 5}, "shares_of_the_lowest_empty_state_percent": {"Pu 5f": 98, "O 2p": 1, "the rest": 1}}, "ground_state": {"method": "r²SCAN+U", "program": "dft", "energy_above_hull_meV_per_atom": 59, "magnetic_order": "antiferromagnetic"}, "notes_on_the_results": {"notes": ["The remaining notes are on the crystal's structure and ground state.", "The ground state's moments on plutonium are the spins alone, without the orbital moments that spin–orbit coupling brings. The real moments on plutonium, and their order, may be quite different, or they may vanish.", "The electrons with a U may settle in several states, and this is the lowest that a search found in this cell."]}, "run_times": {"this_property": ["r²SCAN+U single point with density of states, 2 runs (20 atoms, 75 k-points, 726-point k-mesh for the density of states, spin-polarised): 4.2 to 4.6 min each on 16 vCPUs (Intel Xeon).", "Of these, the runs added for the analysis of the shells (methods run: r²SCAN+U) used 74 vCPU-minutes.", "Of these, the runs added for the analysis of the band edges (methods run: r²SCAN+U) used 66 vCPU-minutes.", "A calculation may also rest on runs that weren't added for it."]}}